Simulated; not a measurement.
{"formula": "WMoTeSe3", "space_group": "P-6m2", "property": "band gap under pressure", "method": {"name": "r²SCAN+rVV10, from cells of slightly less and more volume with the shape and atoms relaxed, at 0 K", "program": "dft", "known_error": "In our tests of r²SCAN on nine mostly stiff crystals without moments, the gap's dE/d ln V was on average 1.0 eV from the measured one and its dE/dP 7 meV per GPa, though a soft crystal's error per GPa can be many times that."}, "notes": ["Its molecules, chains or layers are only weakly bound to one another, so the modulus, and any slope per GPa, is rough.", "The slopes leave out spin–orbit coupling, which can change them.", "The remaining notes are on the crystal's structure and ground state.", "Without spin–orbit coupling, a narrow gap in r²SCAN+rVV10 of a compound of Sb, Te, Hg or Tl can be too wide as well as too narrow."], "caution": "Some of these results are doubtful; see the notes after them.", "values": {"gap_slope_with_pressure_meV_per_GPa": 17.9, "gap_slope_with_log_volume_eV": -0.68, "least_direct_gap_slope_with_log_volume_eV": -1.87, "hydrostatic_bulk_modulus_GPa": 38.0}, "structure": {"cell": {"a": 3.356, "c": 26.845}, "sites": [["W", "2g", 0, 0, 0.2426], ["Mo", "1c", "1/3", "2/3", 0], ["Mo", "1d", "1/3", "2/3", 0.5], ["Te", "2g", 0, 0, 0.4304], ["Se", "2g", 0, 0, 0.0611], ["Se", "2h", "1/3", "2/3", 0.1813], ["Se", "2h", "1/3", "2/3", 0.304]], "relaxed_in": "r²SCAN+rVV10", "starting_structure": "a calculated one from the Alexandria database"}, "ground_state": {"method": "r²SCAN+rVV10", "program": "dft", "energy_above_hull_meV_per_atom": 26, "band_gap_eV": 0.62, "band_gap_with_spin_orbit_eV": 0.6, "magnetic_order": "none"}, "notes_on_the_results": {"notes": ["With 2% less and more volume (steps of 0.02 in ln V), and the shape and atoms relaxed, the pressure changes by +0.85 and −0.67 GPa, which is a bulk modulus of 38.0 GPa. Each 1% of volume changes a by 0.14% and c by 0.73%.", "The r²SCAN+rVV10 gap changes by +15 meV when squeezed and by −12 meV when stretched, so dE/d ln V is −0.68 eV and dE/dP is 17.9 meV per GPa.", "The least direct gap changes by +37 meV when squeezed and by −37 meV when stretched, so its dE/d ln V is −1.87 eV and its dE/dP is 49.1 meV per GPa.", "A slope of under 1 eV in the volume is within the method's error, so even its sign is unsure."]}, "run_times": {"this_property": ["r²SCAN+rVV10 relaxation in a fixed cell, 7 runs (12 atoms, 242 k-points): from 10 s (1 step) to 44 s (4 steps) on 16 vCPUs, summing to 2.3 min.", "r²SCAN+rVV10 single point with band energies, 3 runs (12 atoms, 162 k-points, bands at 33 k-points): 13 to 20 s each on 16 vCPUs (AMD EPYC), summing to 46 s.", "Together these used 50 vCPU-minutes."]}}